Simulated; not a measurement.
{"material": "amorphous Hf₅₉Ti₂₃Zr₁₀Al₈ oxide", "family": "amorphous high-κ oxides", "design": {"base": "Hf", "second": "Al", "second_percent": 8, "third": "Zr", "third_percent": 10, "fourth": "Ti", "fourth_percent": 23, "nitrogen": 0}, "nominal_atomic_percent": {"Al": 2.7, "Hf": 19.93, "O": 66.22, "Ti": 7.77, "Zr": 3.38}, "method": "One cell of this glass, which learned potentials quenched from the melt and DFT then relaxed. One cell's values scatter about the glass's. Springs kept the hot anions from pairing. So fast a quench leaves more disorder than a real glass has, and the composition may really crystallise or unmix. VASP then calculated the cells in r²SCAN+rVV10 at one k-point, without spin. A cell counts as relaxed if no force is over 0.15 eV/Å. A learned potential proposes how the ions follow a strain or a field, and directions in which it slides are pinned. That can leave one cell's modulus a fifth too high. The moduli are Voigt's averages, an upper bound. Neighbours are counted within 1.32 times the cation's usual distance to its three nearest anions, and their means are over the cations. The mean bond length averages each kind of bond's median. The formation energy is from the elements' crystals and molecules, whose runs had their own cutoff and k-meshes, with no correction. The electrons' responses are plain r²SCAN's. The spectrum is of independent electrons on a finer mesh, with the empty bands raised by HSE06's shift. Tauc's line is fitted where α is 30,000 to 200,000 per cm, and no gap is given where it ends well below the cells' lowest transitions. The index is at 633 nm, from ε∞ in a finite field, with that spectrum's dispersion.", "check_against_measurements": {"summary": "Against measurements on dense films and bulk glasses of oxides and oxynitrides, this method's mean error, and its root-mean-square error in a change, were: density 1% low and 5% (45 cases); Young's modulus 18% low and 21% (29 cases); index 1% high and 3% (34 cases); dielectric constant κ 3% low and 37% (76 cases); Tauc gap 13% low and 23% (31 cases, and 1 with no value). Over amorphous materials of all sorts, they were 1% high and 2% for 50 bond lengths, and 1% high and 13% for 53 coordination numbers. No formation energy or thermal conductivity was compared.", "properties": {"density": {"bar": "met", "least_change_taken_as_resolved": "12%"}, "Young's modulus": {"bar": "missed, with an error in a change of 21% (23% among films), against a bar of 11% and 64% for predicting no change", "least_change_taken_as_resolved": "26%"}, "refractive index": {"bar": "missed, with an error in a change of 4.1% among films, against a bar of 3.5% and 19% for predicting no change", "least_change_taken_as_resolved": "7%"}, "dielectric constant κ": {"bar": "missed, with an error in a change of 37% (45% among films), against a bar of 15% and 90% for predicting no change", "least_change_taken_as_resolved": "57%"}, "Tauc gap": {"bar": "missed, with an error in a change of 23%, against a bar of 9% and 39% for predicting no change", "least_change_taken_as_resolved": "26%"}, "mean bond length": {"bar": "missed, with an error in a change of 2.7% among films, against a bar of 2% and 22% for predicting no change", "least_change_taken_as_resolved": "4%"}, "mean coordination number": {"bar": "missed, with an error in a change of 13% (15% among films), against a bar of 10% and 69% for predicting no change", "least_change_taken_as_resolved": "17%"}}}, "atoms_in_the_cell": {"Al": 4, "Hf": 20, "O": 66, "Ti": 7, "Zr": 3}, "density_g_per_cm3": 7.402, "youngs_modulus_gpa": 129.138, "mean_coordination": 6.0, "mean_bond_length_angstrom": 2.05, "formation_energy_ev_per_atom": -3.568, "static_dielectric_constant": 19.834, "refractive_index": 2.118, "tauc_gap_ev": 4.432, "bulk_modulus_gpa": 121.889, "shear_modulus_gpa": 48.789, "electronic_dielectric_constant": 4.33, "hse06_gap_between_levels_at_gamma_ev": 3.933, "failures": [], "structure_from_the_learned_potential": {"cubic_cell_side_angstrom": 10.636, "positions_angstrom": {"Al": [[5.171, 9.745, 0.903], [5.637, 2.729, 6.876], [2.171, 9.367, 9.288], [6.341, 5.854, 7.217]], "Hf": [[0.186, 4.209, 8.845], [2.473, 6.023, 3.552], [1.582, 7.048, 7.615], [0.864, 3.348, 1.289], [5.663, 5.896, 1.136], [8.109, 7.778, 0.787], [9.548, 6.564, 4.306], [0.356, 9.371, 2.273], [2.486, 4.159, 6.336], [4.277, 7.585, 5.973], [2.888, 2.563, 3.494], [3.754, 4.49, 9.473], [9.694, 10.077, 8.913], [7.806, 2.042, 9.299], [0.039, 2.044, 6.119], [4.973, 7.88, 9.126], [0.291, 9.351, 5.855], [0.858, 6.581, 0.361], [6.782, 8.841, 3.663], [4.509, 0.796, 9.296]], "O": [[1.898, 4.744, 10.527], [7.652, 10.413, 4.806], [1.635, 7.107, 2.052], [10.179, 8.209, 0.8], [6.171, 1.07, 6.33], [1.91, 7.649, 9.749], [2.09, 4.317, 2.507], [5.379, 9.18, 5.279], [8.09, 0.477, 8.06], [8.709, 0.464, 10.431], [2.806, 0.178, 8.353], [2.123, 5.136, 8.163], [7.912, 7.723, 4.774], [5.203, 3.948, 0.227], [10.435, 8.527, 3.973], [8.987, 3.359, 8.474], [0.149, 0.461, 4.995], [0.094, 0.735, 7.684], [4.232, 6.429, 10.511], [10.396, 4.335, 6.685], [2.634, 6.241, 5.992], [8.692, 2.419, 5.651], [1.876, 1.837, 1.976], [3.56, 0.994, 4.49], [6.185, 8.482, 0.077], [6.141, 7.753, 7.403], [5.543, 9.953, 8.375], [1.366, 2.792, 7.675], [0.387, 2.519, 10.072], [5.553, 6.027, 5.591], [1.522, 2.87, 5.063], [9.76, 3.502, 2.329], [3.835, 9.55, 10.314], [8.137, 6.036, 7.379], [5.539, 0.863, 0.502], [7.911, 9.59, 1.999], [10.092, 4.895, 0.198], [4.996, 5.801, 8.361], [5.97, 2.977, 5.022], [7.792, 2.683, 0.604], [10.554, 6.32, 8.776], [6.778, 4.08, 7.141], [6.646, 7.304, 2.305], [3.152, 2.365, 9.669], [8.98, 9.106, 7.003], [3.715, 7.624, 4.063], [7.531, 5.934, 0.201], [8.249, 5.014, 4.846], [2.236, 9.058, 5.625], [3.608, 4.292, 4.636], [8.664, 8.278, 9.373], [5.08, 9.654, 2.619], [0.894, 10.466, 10.014], [0.702, 8.903, 7.987], [5.895, 2.151, 8.667], [2.204, 9.773, 2.473], [10.06, 0.523, 2.204], [4.759, 2.849, 2.692], [9.106, 6.291, 2.295], [10.514, 7.199, 6.314], [4.474, 5.61, 2.679], [4.058, 3.45, 7.312], [3.394, 8.105, 7.832], [0.671, 5.713, 4.274], [6.83, 4.386, 2.295], [7.183, 1.591, 2.853]], "Ti": [[8.555, 4.238, 6.429], [8.439, 0.76, 1.635], [9.251, 7.345, 7.815], [8.671, 4.645, 1.492], [7.241, 1.556, 4.775], [5.968, 2.662, 1.443], [1.539, 1.439, 9.03]], "Zr": [[3.457, 9.77, 3.966], [6.902, 9.813, 6.831], [5.645, 4.681, 4.05]]}}, "structure_relaxed_by_dft": {"cubic_cell_side_angstrom": 10.622, "positions_angstrom": {"Al": [[5.158, 9.744, 0.912], [5.621, 2.736, 6.853], [2.196, 9.343, 9.267], [6.336, 5.852, 7.192]], "Hf": [[0.189, 4.205, 8.835], [2.473, 6.05, 3.534], [1.576, 7.046, 7.622], [0.855, 3.329, 1.284], [5.624, 5.879, 1.117], [8.09, 7.741, 0.796], [9.543, 6.537, 4.283], [0.465, 9.231, 2.233], [2.442, 4.171, 6.311], [4.258, 7.587, 5.986], [2.872, 2.583, 3.493], [3.739, 4.483, 9.435], [9.703, 10.051, 8.948], [7.794, 2.05, 9.287], [0.029, 2.034, 6.142], [4.99, 7.879, 9.112], [0.299, 9.304, 5.821], [0.835, 6.544, 0.341], [6.764, 8.796, 3.675], [4.506, 0.804, 9.275]], "O": [[1.872, 4.728, 10.491], [7.632, 10.401, 4.791], [1.579, 7.174, 2.049], [10.147, 8.167, 0.739], [6.183, 1.08, 6.322], [1.89, 7.637, 9.749], [2.059, 4.346, 2.479], [5.372, 9.172, 5.283], [8.054, 0.43, 8.117], [8.736, 0.53, 10.463], [2.799, 0.179, 8.342], [2.105, 5.128, 8.147], [7.937, 7.715, 4.795], [5.148, 3.945, 0.232], [10.457, 8.483, 3.955], [8.997, 3.325, 8.418], [0.134, 0.448, 5.037], [0.056, 0.775, 7.75], [4.203, 6.427, 10.474], [10.402, 4.345, 6.673], [2.637, 6.256, 5.999], [8.678, 2.407, 5.655], [1.865, 1.833, 1.983], [3.576, 1.038, 4.503], [6.168, 8.474, 0.099], [6.152, 7.745, 7.388], [5.523, 9.936, 8.352], [1.372, 2.793, 7.66], [0.391, 2.513, 10.056], [5.544, 6.034, 5.57], [1.507, 2.851, 5.055], [9.715, 3.448, 2.303], [3.834, 9.546, 10.307], [8.13, 6.013, 7.369], [5.549, 0.87, 0.488], [7.906, 9.525, 2.016], [10.062, 4.875, 0.194], [4.987, 5.813, 8.331], [5.96, 2.978, 5.001], [7.743, 2.839, 0.533], [10.53, 6.319, 8.785], [6.765, 4.081, 7.124], [6.613, 7.268, 2.321], [3.15, 2.376, 9.631], [9.013, 9.108, 6.999], [3.726, 7.627, 4.053], [7.488, 5.924, 0.178], [8.267, 4.991, 4.836], [2.266, 9.045, 5.631], [3.573, 4.319, 4.615], [8.615, 8.27, 9.348], [5.11, 9.68, 2.631], [0.915, 10.424, 10.025], [0.718, 8.912, 7.971], [5.887, 2.159, 8.641], [2.263, 9.799, 2.489], [10.092, 0.389, 2.234], [4.744, 2.855, 2.682], [9.079, 6.274, 2.28], [10.505, 7.175, 6.319], [4.43, 5.612, 2.662], [4.04, 3.464, 7.274], [3.383, 8.113, 7.86], [0.687, 5.683, 4.288], [6.793, 4.39, 2.297], [7.214, 1.608, 2.816]], "Ti": [[8.555, 4.224, 6.426], [8.48, 0.672, 1.685], [9.223, 7.341, 7.801], [8.628, 4.591, 1.463], [7.226, 1.561, 4.756], [5.968, 2.666, 1.436], [1.529, 1.434, 9.012]], "Zr": [[3.497, 9.789, 3.996], [6.916, 9.805, 6.833], [5.606, 4.686, 4.035]]}}, "run_times": ["melt and quench on the learned potential PET-MAD-S 1.6 (with VASP's single points, to correct its pressure), 6 runs (98 to 103 atoms): 6,968 to 8,003 s each on 4 vCPUs (AMD EPYC).", "r²SCAN+rVV10 relaxation in VASP, 6 runs (98 to 103 atoms): 439 to 1,124 s each on 16 vCPUs (AMD EPYC, Intel Xeon).", "r²SCAN response to a field in VASP, 4 runs (98 to 101 atoms): 966 to 1,904 s each on 16 vCPUs (AMD EPYC, Intel Xeon).", "r²SCAN+rVV10 force constants in VASP, 4 runs (98 to 101 atoms): 666 to 792 s each on 16 vCPUs (AMD EPYC, Intel Xeon).", "r²SCAN+rVV10 elastic constants in VASP, 6 runs (98 to 103 atoms): 1,108 to 2,405 s each on 16 vCPUs (AMD EPYC, Intel Xeon).", "HSE06 levels in VASP, 4 runs (98 to 101 atoms): 200 to 380 s each on 16 vCPUs (AMD EPYC, Intel Xeon).", "r²SCAN optical spectrum in VASP, 4 runs (98 to 101 atoms): 517 to 1,317 s each on 16 vCPUs (AMD EPYC, Intel Xeon)."]}